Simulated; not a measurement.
{"formula": "LaHBrF", "space_group": "R-3m", "property": "spin–orbit splittings at the band edges", "method": {"name": "r²SCAN with spin–orbit coupling", "program": "dft", "known_error": "In our tests on 11 semiconductors with no atom heavier than tellurium, r²SCAN's split-off energies were typically 5% under the measured ones (in Carrier and Wei, arXiv:cond-mat/0403409), while its gaps are usually too narrow, and its spin splittings have had only one test against measurement (Sakano et al., arXiv:1205.3005)."}, "notes": ["The bands, and so the gap, were made self-consistent with spin–orbit coupling, with no atom moved.", "The crystal has an inversion, which with time reversal keeps every level twofold, so no band's spins are split.", "Coordinates of k are in the reciprocal axes of the conventional cell.", "The remaining notes are on the crystal's structure and ground state.", "The gap of a halide in r²SCAN+rVV10 is typically 25 to 35% too narrow, by our tests."], "values": {"r²SCAN_gap_without_the_coupling_eV": 4.15, "r²SCAN_gap_with_the_coupling_eV": 4.11, "valence_top_at": "Γ", "conduction_bottom_at": "zone-boundary point k = (0, 0.5, 1)", "valence_spin_splitting_meV": 0, "valence_spin_splitting_coefficient_α_eV_Å": 0, "conduction_spin_splitting_meV": 0, "conduction_spin_splitting_coefficient_α_eV_Å": 0}, "structure": {"cell": {"a": 4.049, "c": 32.221}, "sites": [["La", "6c", 0, 0, 0.1106], ["H", "6c", 0, 0, 0.4457], ["Br", "6c", 0, 0, 0.2852], ["F", "6c", 0, 0, 0.1874]], "relaxed_in": "r²SCAN+rVV10", "starting_structure": "a calculated one, made by putting other elements into a structure from the Materials Project or the Crystallography Open Database and relaxing it with the learned potential PET-OMat"}, "ground_state": {"method": "r²SCAN+rVV10", "program": "dft", "energy_above_hull_meV_per_atom": 19, "magnetic_order": "none"}, "notes_on_the_results": {"notes": ["Without the coupling, neither edge is a threefold level that lies clear of the other bands, so no split-off energy is given."]}, "run_times": {"this_property": ["r²SCAN single point, 2 runs (8 atoms): 8 s (100 k-points) and 16 s (338 k-points) on 4 vCPUs (Intel Xeon).", "r²SCAN single point with band energies, 2 runs (8 atoms, 100 k-points): 6 s (bands at 9 k-points) and 16 s (bands at 60 k-points) on 4 vCPUs (Intel Xeon).", "r²SCAN+SOC single point with band energies (8 atoms, 100 k-points, with a search for the band edges over many further k-points): 14 s on 16 vCPUs (Intel Xeon).", "Together these used 6.8 vCPU-minutes."]}}